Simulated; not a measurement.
{"formula": "Rb2MnSbF6", "space_group": "I4/mmm", "property": "Bader charges", "method": {"name": "r²SCAN+U (U = 1.7 eV on Mn), with Bader's analysis of the density", "program": "our DFT code", "known_error": "In our tests on over 100 crystals, our DFT code's and VASP's mean charges of an element differed by 0.01 e in the median, and by about 0.3 e at most, in perchlorates, where our DFT code's match a calculation with all the electrons."}, "notes": ["A Bader charge is not an oxidation state: in a salt it's usually smaller, and in an alloy it also counts how the atoms share the space.", "Our own script averages the atoms' charges, and gives any maximum of the density on a bond between two like atoms of a non-metal or metalloid to those atoms.", "The values leave out spin–orbit coupling.", "The remaining notes are on the crystal's structure and ground state.", "In our tests on five chlorides and bromides, the gap in r²SCAN with a U was up to 1.5 eV too narrow. We have tested no fluoride, whose gap may be several eV too narrow.", "r²SCAN+U can choose the wrong magnetic order, or give one to a crystal that really has none."], "caution": "The crystal's structure or ground state is in some doubt; see the notes after the results.", "structure": {"cell": {"a": 6.096, "c": 10.226}, "sites": [["Rb", "4d", 0, 0.5, 0.25], ["Mn", "2a", 0, 0, 0], ["Sb", "2b", 0, 0, 0.5], ["F", "4e", 0, 0, 0.1984], ["F", "8h", 0.2466, 0.2466, 0]], "relaxed_in": "r²SCAN+U (U = 1.7 eV on Mn)", "starting_structure": "a calculated one from the Alexandria database"}, "values": {"mean_charges_e": {"Rb": 0.91, "Mn": 1.66, "Sb": 1.53, "F": -0.83}, "mean_basin_volumes_Å3": {"Rb": 28.0, "Mn": 9.6, "Sb": 23.7, "F": 16.8}}, "ground_state": {"method": "r²SCAN+U", "program": "our DFT code", "energy_above_hull_meV_per_atom": 227, "magnetic_order": "antiferromagnetic", "kind_of_order_is_decided_in_this_method": false}, "notes_on_the_results": {"notes": ["The remaining notes are on the crystal's structure and ground state.", "The crystal's relaxation moved far from the starting structure.", "The magnetic order is undecided, since the orders that were compared may have ended in different structures or states.", "Against the structure on which the magnetic orders were first compared, the lowest one's relaxation strains the crystal by up to 10.9% and shifts atoms by up to 0.24 Å."]}, "run_times": {"this_property": ["Our DFT code, r²SCAN+U single point with Bader charges (20 atoms, 100 k-points, spin-polarised): 32 s on 16 vCPUs (Intel Xeon)."]}}